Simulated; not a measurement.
{"formula": "Sn4P3", "space_group": "R-3m", "property": "optical response and colour of a metal", "method": {"name": "r²SCAN", "program": "dft", "known_error": "In our tests on 21 metals, its reflectance near 633 nm missed the measured one by 4 percentage points in the median, but by 19 to 28 in copper, TiN and AuAl₂, and in an earlier test by 38 in VN."}, "notes": ["The spectrum is that of independent particles, without local fields or spin–orbit coupling. The free electrons' damping isn't calculated, but taken as 0.1 eV. The transitions between bands are smeared by 0.1 eV, and their lifetimes, which would smooth peaks and dips, are left out.", "A reflectance is a flat surface's at normal incidence, and the colour is that of its mirror reflection in daylight. They and ε are means over polarisations. The film is free-standing and has that mean ε, and the sunlight is AM1.5G. The sphere is far smaller than the wavelength, and a value for a range is a mean over photon energy.", "The lowest plasmon is taken as the first energy at which ε₁ rises through zero with an ε₂ under 2, or under 5 if that zero is sharp. The strongest peak of energy loss can lie far higher. Over 8 eV ε₁ often grazes zero, so the plasmon can be many eV wide, and another zero could have counted. Its energy hasn't been tested against measurement.", "The remaining notes are on the crystal's structure and ground state.", "r²SCAN puts grey tin, the reference for Sn, about 0.1 eV per atom too far below white tin, the metal (against the real difference in Mehl et al., arXiv:2010.07168). So a metal's formation energy can be about 0.1 eV too high for each Sn atom, as our fit to measured intermetallics also finds, with a wide scatter. That changes its energy above the hull only where elemental Sn is a competing phase."], "values": {"unscreened_plasma_energy_of_free_electrons_eV": 4.72, "least_unscreened_plasma_energy_over_polarisations_eV": 3.6, "polarisation_of_plasmon_and_onset": "across c", "lowest_plasmon_eV": 15.94, "interband_onset_eV": null, "reflectance_percent": {"450 nm": 72, "550 nm": 69, "633 nm": 72, "650 nm": 71}, "permittivity_at_633_nm": {"ε1": -13, "ε2": 54}, "interband_ε2": {"0.5 eV": 22, "0.75 eV": 15, "1 eV": 20, "1.25 eV": 37, "1.5 eV": 51, "2 eV": 50, "3 eV": 19, "5 eV": 6.3}, "plasmonic_quality_−ε1/ε2_at_633_nm": 0.23, "colour_CIELAB": {"L*": 87, "a*": 1, "b*": -1, "C*": 2}, "sunlight_absorbed_by_an_opaque_piece_percent": 33, "daylight_through_a_10_nm_film_percent": 9, "width_of_hyperbolic_range_eV": 0.0, "absorption_of_a_small_sphere_in_water_um2_per_um3": {"400 to 700 nm": 7.4, "700 to 1350 nm": 2.2}, "mean_interband_ε2_from_800_to_2500_nm": 27}, "structure": {"cell": {"a": 3.987, "c": 35.571}, "sites": [["Sn", "6c", 0, 0, 0.1334], ["Sn", "6c", 0, 0, 0.2898], ["P", "3a", 0, 0, 0], ["P", "6c", 0, 0, 0.4289]], "relaxed_in": "r²SCAN", "starting_structure": "a calculated one from the Materials Project"}, "ground_state": {"method": "r²SCAN", "program": "dft", "energy_above_hull_meV_per_atom": 35, "magnetic_order": "none"}, "notes_on_the_results": {"notes": ["The free electrons' plasma energy is 4.72 eV (5.2 across c and 3.6 along c). The plasmon is given for light polarised across c, where the crystal conducts best. That polarisation's ε₁ first rises through zero at 0.85 eV, but with an ε₂ of 17 that is too damped to count as a plasmon. The lowest zero that is sharp, or has little loss, is the plasmon at 15.94 eV.", "Up to 8 eV, the mean ε₂ of the transitions between bands has a local peak of 64 at 1.8 eV. For light polarised across c, the ε₂ of the transitions between bands is already over 1 at 0.3 eV, the lowest energy that is looked at, so no onset is given. A clear window, in which it stays under 1 just above the plasmon, is looked for only where the plasmon lies under 5 eV.", "At 633 nm, depending on the polarisation, it reflects 71% across c and 74% along c, a contrast of 3 points.", "Between 0.5 and 5 eV, a small sphere of it in water absorbs with its most prominent peak at 0.83 eV, where its cross-section for each volume is 4.1 μm² per μm³ and ε is −2.2 + 17i for the polarisation that absorbs most. By 5 eV that cross-section has risen further, to 84. The sphere's plasmon needs ε₁ near −3.5 and a small ε₂.", "From 0.58 eV to 0.84 eV, ε₁ is negative for one polarisation and positive for another. But to count as hyperbolic it has to be larger in size than ε₂ in both, and no such range is 0.05 eV wide. Within that stretch it comes nearest at 0.77 eV, where ε is −11 + 17i across c and 17 + 25i along c."]}, "run_times": {"this_property": ["r²SCAN single point with independent-particle optics (7 atoms, 432 k-points, 47 empty bands): 15 min on 4 vCPUs (AMD EPYC)."]}}